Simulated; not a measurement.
{"formula": "Ga2V4O9", "space_group": "C2/c", "property": "pair of antisites", "of": {"defect": "Ga and V on each other's sites", "charge": 0}, "method": {"name": "r²SCAN+U (U = 1 eV on V) supercell, relaxed in a fixed cell", "program": "dft", "known_error": "It wasn't checked against measurement; in our tests larger cells changed it by up to 0.52 eV, and may change it by more where the two atoms aren't neighbours or leave their sites."}, "notes": ["Only the neutral defect was calculated, though in a crystal with a gap a charged one may cost less.", "An element's sites are numbered in the order in which the structure lists them.", "The remaining notes are on the crystal's structure and ground state.", "In our tests on oxides, the gap in r²SCAN with a U missed measured ones by 0.5 eV on average, and was about as often too wide as too narrow.", "r²SCAN+U can choose the wrong magnetic order, or give one to a crystal that really has none.", "With a U, an order of the d orbitals can distort a crystal far more than it really does."], "values": {"energy_to_exchange_two_nearby_atoms_eV": null}, "structure": {"cell": {"a": 8.75, "b": 5.021, "c": 13.68, "beta": 90.66}, "sites": [["Ga", "8f", 0.0005, 0.0048, 0.1468], ["V", "8f", 0.1652, 0.4918, 0.8135], ["V", "8f", 0.1646, 0.4995, 0.517], ["O", "4e", 0, 0.3004, 0.25], ["O", "8f", 0.0105, 0.3384, 0.9156], ["O", "8f", 0.1514, 0.1473, 0.7529], ["O", "8f", 0.1656, 0.2014, 0.4157], ["O", "8f", 0.179, 0.1506, 0.0842]], "relaxed_in": "r²SCAN+U (U = 1 eV on V)", "starting_structure": "a calculated one from the Alexandria database"}, "ground_state": {"method": "r²SCAN+U", "program": "dft", "energy_above_hull_meV_per_atom": 34, "magnetic_order": "antiferromagnetic"}, "notes_on_the_results": {"notes": ["Its energy isn't settled. It changes how the orbitals are filled over 5.0 Å away, so the supercell has left the crystal's state. In a supercell of 120 atoms that repeats every 10.0 Å, the calculation gave −0.09 eV for the exchange of Ga–V1 (2.97 Å). The swap is set against the supercell relaxed without it, which lies 0.07 eV under the undistorted crystal. A lone swap's energy in this crystal may be very different, so nothing here counts as a value. A learned potential (PET-OMat) gave DFT its first guess.", "The remaining notes are on the crystal's structure and ground state.", "The crystal's relaxation began in space group P-3c1 with 30 atoms in the primitive cell, and didn't keep that symmetry.", "Against the structure on which the magnetic orders were first compared, the lowest one's relaxation shifts atoms by up to 0.05 Å."]}, "run_times": {"this_property": ["The learned potential PET-OMat, relaxations of a supercell with an antisite pair (120 atoms, 7 defect positions): 66 s on 16 vCPUs (AMD EPYC).", "r²SCAN+U relaxation in a fixed cell, 8 runs (120 atoms, 9 k-points, spin-polarised): from 6.4 min (5 steps) to 18 min (15 steps) on 16 vCPUs (Intel Xeon), summing to 83 min.", "r²SCAN+U single point, 13 runs (spin-polarised): from 19 s (60 atoms, 18 k-points) to 14 min (120 atoms, 36 k-points) on 16 vCPUs (Intel Xeon), summing to 79 min.", "Together these used 43 vCPU-hours.", "Its runs, timed or not, include those on the perfect crystal."]}}